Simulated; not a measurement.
{"formula": "Ag3Au2In", "space_group": "C2/c", "property": "orbital make-up of the electronic states", "method": {"name": "r²SCAN, with Löwdin's projections of the states", "program": "our DFT code", "known_error": "In our tests on 61 crystals, our DFT code and VASP agreed within 0.05 eV on a centre and 1 point on a share nine times in ten, but another choice of orbitals often changes a share by 10 to 60% of itself, and typically moves a centre by 0.1 eV, or by 0.3 for an early metal's d and 0.7 for a metal's p."}, "notes": ["Our DFT code projects the states on free atoms' orbitals, made orthogonal by Löwdin's method, and our own script averages over energy, so counts and shares are approximate.", "A shell's centre is the mean energy of the middle 80% of its filled states, over all its element's atoms, and its marks are the means around their 10% and 90% points. Its count includes its share of the bonds, so a formally empty shell has one too.", "Energies are from the Fermi level, and states are counted down to −12 eV, or −17 for In 5s and In 5p. A shell may have gaps between its marks, so its centre is a mean and needn't be a level. Weight in a distant band can pull a mark far out, and the centre too.", "Densities of states are of both spins, and are converged to about 5%, except beside narrow peaks and in dips. Those at the Fermi level are averaged over about 0.1 eV, so beside a steep edge they take in its tail.", "These states are calculated without spin–orbit coupling, which would split Au 5d and In 5p."], "caution": "Some of these results are doubtful; see the notes after them.", "values": {"filled_shells": {"Ag 4d": {"electrons_per_atom": 9.8, "centre_eV": -4.92, "lower_mark_eV": -6.2, "upper_mark_eV": -3.4}, "Au 5d": {"electrons_per_atom": 9.7, "centre_eV": -4.42, "lower_mark_eV": -6.1, "upper_mark_eV": -3.0}, "In 5s": {"electrons_per_atom": 1.4, "centre_eV": -5.81, "lower_mark_eV": -8.6, "upper_mark_eV": -1.0}, "In 5p": {"electrons_per_atom": 2.5, "centre_eV": -3.6, "lower_mark_eV": -6.9, "upper_mark_eV": -0.4}}, "states_at_the_fermi_level_per_eV_per_atom": 0.3, "mean_states_per_eV_per_atom_in_ranges_from_the_fermi_level": {"−1.5 to 0 eV": 0.29, "−0.3 to 0 eV": 0.31, "0 to 0.3 eV": 0.28, "0 to 1.5 eV": 0.23}, "shares_at_the_fermi_level_percent": {"In 5p": 32, "Au 5d": 10, "Ag 4d": 7, "In 5s": 6, "the rest": 45}, "states_at_the_fermi_level_per_eV_per_atom_of_its_element": {"Ag 4d": 0.043, "Au 5d": 0.091, "In 5s": 0.12, "In 5p": 0.58}}, "structure": {"cell": {"a": 7.337, "b": 8.145, "c": 7.431, "beta": 100.28}, "sites": [["Ag", "4e", 0, 0.0931, 0.25], ["Ag", "8f", 0.2368, 0.084, 0.9947], ["Au", "8f", 0.1277, 0.2472, 0.6278], ["In", "4e", 0, 0.4286, 0.25]], "relaxed_in": "r²SCAN", "starting_structure": "a calculated one from the Alexandria database"}, "ground_state": {"method": "r²SCAN", "program": "our DFT code", "energy_above_hull_meV_per_atom": 95, "magnetic_order": "none"}, "notes_on_the_results": {"notes": ["Within 1.5 eV of the Fermi level the density of states, per eV and atom and averaged over about 0.1 eV, is highest (0.32) at −0.10 eV. Within 1.5 eV of the Fermi level it is lowest (0.20) at +1.20 eV.", "The rest of the states lies in shells that aren't named, such as most elements' outer s, or in no orbital, as between the atoms. At the Fermi level it is so large that the named shells are a poor description. Most metals' empty p shells aren't projected on, so their neighbours' counts and shares take in part of that weight."]}, "run_times": {"this_property": ["Our DFT code, r²SCAN single point with density of states (12 atoms, 245 k-points, 1,296-point k-mesh for the density of states): 86 s on 16 vCPUs (Intel Xeon)."]}}